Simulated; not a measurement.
{"formula": "CrFe2Rh5", "space_group": "Pbam", "property": "relaxed structure and formation energy", "method": {"name": "r²SCAN", "program": "dft", "known_error": "On magnetic metals in our tests, it missed measured formation enthalpies by 0.08 eV per atom and volumes by 2% on average. Its competing phases and elements may have used any of our builds. Put on one zero, their energies agreed within 0.13 meV per atom in nine of ten, but about one magnetic run in fifty ended in another state."}, "notes": ["A learned potential took the relaxation's first steps, and DFT finished it. No distortion of lower symmetry was looked for, except any that an order of spins or orbitals brings, so the crystal may be unstable against one.", "The hull is built from a list of measured and predicted phases of these elements, in the same method. Most of those were relaxed by a learned potential and then loosely by DFT, which in a few left the potential's cell as it was.", "In our tests the cohesive energies of 22 transition metals missed by 0.4 eV per atom on average, and a compound carries its elements' errors in proportion.", "The states at the Fermi level are averaged over about 0.1 eV.", "A label such as Rh1 counts that element's sites, in the structure's order.", "The formation energy is relative to antiferromagnetic bcc Cr, ferromagnetic bcc Fe and fcc Rh.", "Our list of phases has no other structure of this formula, so none was compared.", "r²SCAN puts the magnetic metals Cr, Fe and Co too low in energy beside many of their compounds, so one that has been made can seem unstable, most of all where that element is among its competing phases. In our tests, the formation energies of CoSb, Co₂P, Zr₂Co, HfCo₂, FeGe, FeSi and Cr₃Si lay about 0.1 to 0.2 eV per atom above measured ones, but those of Pt's alloys with Cr or Fe (CrPt₃, FePt, FePt₃ and Fe₃Pt) lay about as far below.", "r²SCAN can give a metal moments that are too large, or that the real one lacks, and can choose the wrong order."], "structure": {"cell": {"a": 5.3, "b": 10.593, "c": 3.829}, "sites": [["Cr", "2a", 0, 0, 0], ["Fe", "4h", 0.2326, 0.3717, 0.5], ["Rh", "2c", 0, 0.5, 0], ["Rh", "4g", 0.0189, 0.7538, 0], ["Rh", "4h", 0.2317, 0.1207, 0.5]], "relaxed_in": "r²SCAN", "before_relaxation": {"source": "a calculated one from the Alexandria database", "space_group": "Pbam", "cell": {"a": 5.333, "b": 10.639, "c": 3.824}, "sites": [["Cr", "2a", 0, 0, 0], ["Fe", "4h", 0.2405, 0.3747, 0.5], ["Rh", "2c", 0, 0.5, 0], ["Rh", "4g", 0.0143, 0.7539, 0], ["Rh", "4h", 0.2335, 0.1204, 0.5]]}}, "values": {"formation_energy_eV_per_atom": -0.14, "energy_above_hull_meV_per_atom": 55, "cohesive_energy_eV_per_atom": 5.14, "band_gap_eV": 0.0, "states_at_fermi_level_per_eV_per_atom": 0.88, "unenhanced_sommerfeld_coefficient_mJ_per_K2_per_mol_of_atoms": 2.07, "density_g_per_cm3": 10.48, "volume_Å3_per_atom": 13.44, "magnetic_order": "ferrimagnetic", "kind_of_order_is_decided_in_this_method": true, "net_moment_μB_per_formula_unit": 5.55, "dimensions_of_bonding": 3, "is_polar": false, "nearest_neighbours_Å": {"Cr–Rh": 2.61, "Fe–Rh": 2.64}, "neighbours": {"Cr": "8 Rh (6 at 2.61 and 2 at 2.65 Å) and 4 Fe at 2.74 Å [cuboctahedron]", "Fe": "10 Rh at 2.64 to 2.68 Å and 2 Cr at 2.74 Å [cuboctahedron]", "Rh1": "2 Cr at 2.65 Å, 4 Fe at 2.65 Å and 6 Rh (2 at 2.69 and 4 at 2.71 Å) [cuboctahedron]", "Rh2": "1 Cr at 2.61 Å, 4 Fe (2 at 2.64 and 2 at 2.68 Å) and 7 Rh at 2.65 to 2.72 Å [cuboctahedron]", "Rh3": "2 Cr at 2.61 Å, 4 Fe (1 at 2.64, 1 at 2.65 and 2 at 2.66 Å) and 6 Rh (2 at 2.68, 2 at 2.71 and 2 at 2.72 Å) [cuboctahedron]"}, "shortest_distances_of_other_pairs_Å": {"Fe–Fe": 3.67, "Cr–Cr": 3.83}, "lowest_mixture_of_other_formulas": [{"formula": "CrRh3", "space_group": "Pm-3m", "share_of_atoms": 0.5, "formation_energy_eV_per_atom": -0.155, "structure_is_from": "the Materials Project"}, {"formula": "FeRh", "space_group": "Pm-3m", "share_of_atoms": 0.5, "formation_energy_eV_per_atom": -0.235, "structure_is_from": "the Materials Project"}], "energy_above_that_mixture_meV_per_atom": 55}, "run_times": {"relaxation_and_ground_state": ["The learned potential PET-OMat, first guess at the structure, which DFT may not use (16 atoms): 14 s on 4 vCPUs (AMD EPYC).", "r²SCAN single point, 3 runs (16 atoms): from 15 s (210 k-points, light settings) to 22 s (48 k-points, spin-polarised) on 4 vCPUs, summing to 52 s.", "r²SCAN single point, 39 runs (spin-polarised): from 10 s (16 atoms, 192 k-points, light settings) to 2.9 min (32 atoms, 108 k-points, light settings) on 16 vCPUs, summing to 19 min.", "r²SCAN relaxation, 9 runs (spin-polarised): from 13 s (16 atoms, 180 k-points, 2 steps) to 2.0 min (32 atoms, 96 k-points, 10 steps) on 16 vCPUs, summing to 6.2 min.", "r²SCAN single point with band energies (16 atoms, 420 k-points, bands at 210 k-points, spin-polarised): 48 s on 16 vCPUs (AMD EPYC).", "Together these used 6.9 vCPU-hours."]}}